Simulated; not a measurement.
{"formula": "La6Ni6P17", "space_group": "I-43m", "property": "electric field gradients and quadrupole couplings", "method": {"name": "r²SCAN", "program": "our DFT code", "known_error": "In our tests on 74 crystals, 83 quadrupole couplings of various elements lay typically 10% from the measured ones, and within 25% four times in five, though small ones can be far off."}, "notes": ["The gradients are for atoms at rest. Vzz is the tensor's principal value of largest size. A coupling is the size of eQVzz/h, for the isotope's tabulated quadrupole moment Q (Stone, IAEA, INDC(NDS)-0833, 2021). A site's number counts its element's sites in the structure's order.", "The gradient at Ni is less sure than the known error says. In our repeats of gradients over 0.3 × 10²¹ V/m² that passed our other checks, our DFT code's and VASP's sizes differed by over a quarter at 17 of 48 sites of Ni and 12 of 44 of Ir, against 4% of all others."], "caution": "Some of these results are doubtful; see the notes after them.", "structure": {"cell": {"a": 10.195}, "sites": [["La", "12e", 0.2896, 0, 0], ["Ni", "12d", 0.25, 0.5, 0], ["P", "2a", 0, 0, 0], ["P", "8c", 0.2151, 0.2151, 0.2151], ["P", "24g", 0.1992, 0.1992, 0.4327]], "relaxed_in": "r²SCAN", "starting_structure": "a calculated one from the Materials Project"}, "values": {"sites": {"La": {"Vzz_1e21_V_per_m2": 1.0, "asymmetry": 0.31, "Vzz_axis": "along ⟨110⟩", "isotope": "139La", "quadrupole_coupling_size_MHz": 4.97, "highest_NQR_line_MHz": 1.06}, "Ni": {"Vzz_1e21_V_per_m2": -3.62, "asymmetry": 0.0, "isotope": "61Ni", "quadrupole_coupling_size_MHz": 14.2, "highest_NQR_line_MHz": 7.08}, "P1": {"Vzz_1e21_V_per_m2": 0.0}, "P2": {"Vzz_1e21_V_per_m2": -4.95, "asymmetry": 0.0}, "P3": {"Vzz_1e21_V_per_m2": 8.53, "asymmetry": 0.5}}}, "ground_state": {"method": "r²SCAN", "program": "our DFT code", "energy_above_hull_meV_per_atom": 0, "magnetic_order": "none"}, "notes_on_the_results": {"notes": ["At Ni, P2 and P3, a coarser mesh of k-points may change the gradient by up to a quarter, or by 0.04 × 10²¹ V/m² where it is small."]}, "run_times": {"this_property": ["Our DFT code, r²SCAN single point with electric field gradients (29 atoms, 6×6×6 k-mesh): 18 s on 16 vCPUs (AMD EPYC).", "Our DFT code, r²SCAN single point with electric field gradients (29 atoms, 5×5×5 k-mesh): 35 s on 4 vCPUs (AMD EPYC).", "Together these used 7.1 vCPU-minutes."]}}